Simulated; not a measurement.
{"capacitor": "A film of polar (Pca2₁) ZrO₂ (111), 6 cation planes thick, at the polar bulk's lattice, between Ru(0001) electrodes, with 1/2 O added and 1/2 H added for each outermost cation at the top face", "model": "It's a periodic stack at 0 K, which starts as one domain with abrupt, coherent interfaces, though the search may move their outermost anions. One slab of the electrode joins the film's top to the next image's bottom, which shorts the capacitor. The cell's area is 45.7 Å², each plane has 4 of the film's cations, and the electrodes are strained onto it. Unless a change is named, the film starts stoichiometric, with each face ending in a whole plane of O, one for each outermost cation. Its polar axis is at about 55° to its normal. Polarisation is counted from the cubic fluorite's, with every O kept between its two planes of cations.", "method": "Plane-wave PAW DFT in VASP 6.6.1 at 520 eV, with 4 irreducible k-points, Gaussian smearing of 0.15 eV and no spin. For each face the learned potential PET-MAD proposed structures, from a basin-hopping search of the registry and the outermost atoms' places, at one orientation of the electrode. Where it found several low ones, they were ranked by three DFT steps each, in a film of 4 cation planes whose middle was held as in the bulk. The whole stack's atoms and its third cell vector were then relaxed in r²SCAN+rVV10, with PET-MAD proposing the steps. Every other method is a single point on that structure. A barrier is the distance from the Fermi level to the film's band edge, extrapolated to its outermost cations along the straight line of the electrostatic potential at its middle's atoms, whose slope is the field. In a polar (001) fluorite that line is fitted with a tail from each face, which falls to 31% a plane, so its field is the one that the middle would have without the faces' distortions. r²SCAN+rVV10's edges are those of a crystal that repeats the film's middle, on a Γ-centred mesh and without spin–orbit coupling. Each other method's edges are those, moved by its difference from r²SCAN+rVV10 in the bulk. r²SCAN+rVV10, PBEsol, LDA and RPBE, whose gaps are too small, are each self-consistent in the whole stack, as is TASK, whose gap is wider. The values with HSE06's edges keep r²SCAN+rVV10's potential and Fermi level in the stack. The polarisation is the Berry phase of the crystal that repeats the middle, and the displacement field adds the electrons' response to the film's field, by PBEsol's optical permittivity. A layer's offset is null where it lacks a fifth or more of the bulk's anions. A contact is a pair within 1.2 times the sum of its covalent radii, and isn't a bond where anions lie between two metals.", "known_errors": "These ideal interfaces miss our marks against measured ones, which are rough, oxidised and full of defects. Our 52 barriers with HSE06's edges are a mean of 0.6 eV (28%) off, counting three that we couldn't calculate as wholly wrong, and their changes between electrodes 0.47 eV (94%), with 71% of signs right. In GaN the Fermi level always came out too near the valence band, by up to 1.2 eV. In our own tests, HSE06 in the whole stack differed from its edges alone by a mean of 0.15 eV, and by up to 0.7 (25%). An electrode twice as thick moved two stacks' barriers by up to 0.07 eV (3%), and Quantum ESPRESSO matched VASP's PBEsol barriers to a mean of 0.01 eV (under 1%). The barriers' changes on switching also miss our mark. Eight are a mean of 0.7 eV (130%) from measured ones, which is worse than guessing no change. SrRuO₃'s screening length on BaTiO₃ is 2.1 and 3.4 times two measured ones. An electrode twice as thick moved two stacks' changes by 0.05 eV (14 and 10%). The four built-in voltages that we checked against measurements were a mean of 1.3 V (about 190%) off, and two had the wrong sign. These energies have no measured values to be checked against. Faces of nearly the same energy can have very different barriers, and the search can miss a lower one. Between HfO₂, Hf₀.₅Zr₀.₅O₂ and ZrO₂ on one electrode, beyond the usual shift between those films, 30% of the barriers differed by over 0.25 eV (14% of their mean), and the worst by 2.5 eV, which can reverse the change on switching. So such a difference may come from the face that was found, and not from the film or electrode.", "numerical_checks": {"polarised_upwards": "The relaxation took 5 DFT points, and left a largest force of 0.023 eV/Å. A single point with spin ended with no moment over 0.05 µB. A finer k-mesh moves PBEsol's barriers by up to 0.010 eV (0.3% of its gap), and the voltage across the film from 0.538 to 0.543 V (by 1%).", "polarised_downwards": "The relaxation took 5 DFT points, and left a largest force of 0.021 eV/Å. A single point with spin kept some moments, but changed the energy by under 0.005 eV a cell, which is too little to tell whether the stack is magnetic. A finer k-mesh moves PBEsol's barriers by up to 0.006 eV (0.1% of its gap), and the voltage across the film from 0.045 to 0.045 V (by 0%)."}, "the_film's_bulk": {"lattice": "stress-free", "atoms_in_its_cell": 12, "that_cell's_r²SCAN+rVV10_edges_A": [5.269, 5.059, 5.081], "angles_deg": [90.0, 90.0, 90.0], "gaps_eV": {"r²SCAN+rVV10": 4.39, "PBEsol": 3.83, "LDA": 3.79, "RPBE": 3.93, "TASK": 5.1, "HSE06": 5.53}, "the_polar_phase's_r²SCAN+rVV10_polarisation_across_the_film_uC_per_cm2": 31.7, "its_PBEsol_optical_permittivity": 5.53}, "the_electrodes": {"crystal": "hcp Ru", "face": "Ru(0001)", "r²SCAN+rVV10_bulk_a_b_c_A": [2.699, 2.699, 4.255], "principal_strains_to_fit_the_film_percent": [3.1, 0.4], "atomic_planes": 6, "atoms_in_its_first_plane": {"Ru": 7}}, "on_switching": {"about": "Each polarity has its own lowest interfaces, so these include any change in their bonding or registry, which a real electrode may not follow. The effective screening length is ε₀ times the barrier's change over the displacement field's, and is negative where that bonding outweighs the imperfect screening.", "the_bottom_electrode": {"electron_barrier_with_the_polarisation_pointing_away_less_towards_it_eV": {"r²SCAN+rVV10": -0.2, "PBEsol": -0.18, "LDA": -0.18, "RPBE": -0.18, "TASK": -0.21, "the_methods_agree_in_sign": "yes", "PBEsol_on_a_finer_k-mesh": -0.17}, "r²SCAN+rVV10_effective_screening_length_A": -0.024}, "the_top_electrode": {"electron_barrier_with_the_polarisation_pointing_away_less_towards_it_eV": {"r²SCAN+rVV10": -0.33, "PBEsol": -0.31, "LDA": -0.31, "RPBE": -0.32, "TASK": -0.36, "the_methods_agree_in_sign": "yes", "PBEsol_on_a_finer_k-mesh": -0.33}, "r²SCAN+rVV10_effective_screening_length_A": -0.041}, "built-in_voltage_as_the_top's_electron_barrier_less_the_bottom's_interpolated_to_no_displacement_field_V": {"r²SCAN+rVV10": 0.3, "PBEsol": 0.25, "LDA": 0.25, "RPBE": 0.26, "TASK": 0.36, "the_methods_agree_in_sign": "yes"}, "mean_of_the_two_electron_barriers_upwards_less_downwards_eV": {"r²SCAN+rVV10": 0.07, "PBEsol": 0.07, "LDA": 0.07, "RPBE": 0.07, "TASK": 0.07, "the_methods_agree_in_sign": "yes"}, "energy_polarised_upwards_less_downwards_J_per_m2": {"r²SCAN+rVV10": -0.49, "PBEsol": -0.46, "LDA": -0.5, "RPBE": -0.29, "the_methods_agree_in_sign": "yes", "PBEsol_on_a_finer_k-mesh": -0.45}, "r²SCAN+rVV10_voltage_on_the_top_electrode_that_would_make_both_equally_stable_to_first_order_V": 0.67}, "what_the_change_does": {"about": "These are against the same capacitor with no change. The changed face was searched afresh, so they include any change in its reconstruction or registry, which can outweigh a small change's own effect. The O comes from O₂ and the H comes from H₂ at 0 K, with no zero-point energy or correction of the molecule's binding.", "without_the_change": "It stays polar, with 112% of the bulk's polarisation across its middle.", "polarised_upwards": {"outcome": "It stays polar, with 127% of the bulk's polarisation across its middle.", "shift_of_the_top's_electron_barrier_eV": {"r²SCAN+rVV10": 0.46, "PBEsol": 0.41, "LDA": 0.41, "RPBE": 0.42, "TASK": 0.53, "the_methods_agree_in_sign": "yes"}, "energy_of_the_change_eV_for_each_OH_added": {"r²SCAN+rVV10": -3.48, "PBEsol": -3.3, "LDA": -3.88, "RPBE": -2.47, "the_methods_agree_in_sign": "yes", "PBEsol_on_a_finer_k-mesh": -3.3}}, "polarised_downwards": {"outcome": "It stays polar, with 97% of the bulk's polarisation across its middle.", "shift_of_the_top's_electron_barrier_eV": {"r²SCAN+rVV10": 0.35, "PBEsol": 0.29, "LDA": 0.3, "RPBE": 0.3, "TASK": 0.41, "the_methods_agree_in_sign": "yes"}, "energy_of_the_change_eV_for_each_OH_added": {"r²SCAN+rVV10": -2.79, "PBEsol": -2.65, "LDA": -3.16, "RPBE": -2.05, "the_methods_agree_in_sign": "yes", "PBEsol_on_a_finer_k-mesh": -2.66}}}, "polarised_upwards": {"outcome": "It stays polar, with 127% of the bulk's polarisation across its middle.", "between_the_outermost_cation_planes_A": 14.81, "barriers_at_the_bottom_and_top_eV": {"HSE06's edges on r²SCAN+rVV10's line-up": {"for_electrons": [2.11, 2.72], "for_holes": [3.42, 2.82]}, "r²SCAN+rVV10": {"for_electrons": [1.7, 2.31], "for_holes": [2.7, 2.09]}, "PBEsol": {"for_electrons": [1.45, 1.98], "for_holes": [2.39, 1.85]}, "LDA": {"for_electrons": [1.41, 1.94], "for_holes": [2.39, 1.86]}, "RPBE": {"for_electrons": [1.51, 2.06], "for_holes": [2.43, 1.88]}, "TASK": {"for_electrons": [2.04, 2.74], "for_holes": [3.07, 2.38]}, "PBEsol_on_a_finer_k-mesh": {"for_electrons": [1.45, 1.99], "for_holes": [2.38, 1.84]}}, "upward_field_in_the_film_MV_per_cm": {"r²SCAN+rVV10": 4.1, "PBEsol": 3.6, "LDA": 3.6, "RPBE": 3.7, "TASK": 4.7}, "r²SCAN+rVV10_in_the_middle": {"upward_polarisation_of_its_structure_at_no_field_uC_per_cm2": 40.3, "upward_displacement_field_uC_per_cm2": 42.3, "strain_across_the_film_percent": -0.2}, "r²SCAN+rVV10_cation_planes_from_the_bottom": {"height_A": [0.0, 2.98, 5.94, 8.9, 11.85, 14.81], "cations'_offset_above_their_layer's_anions_A": [0.19, 0.21, 0.21, 0.21, 0.2, 0.23], "that_offset_in_the_bulk_A": [0.17, 0.17, 0.17, 0.17, 0.17, 0.17], "states_at_the_Fermi_level_per_eV_and_cation": [0.076, 0.0041, 0.0002, 7.2e-05, 0.0013, 0.027], "nearest_phase_of_each_layer": ["polar upwards", "polar upwards", "polar upwards", "polar upwards", "polar upwards", "polar upwards, but distorted"], "cations'_mean_Bader_charge_e": [2.58, 2.68, 2.68, 2.68, 2.68, 2.63]}, "r²SCAN+rVV10_interfaces": {"bottom": {"outermost_cations_to_the_electrode's_first_plane_A": 2.9, "that_plane's_buckling_A": 0.15, "outermost_non-metals'_heights_beyond_those_cations_A": {"O": [0.75, 0.85, 0.87, 1.0]}, "contacts_from_the_film_to_the_electrode": [{"pair": "O–Ru", "per_nm2": 10.9, "shortest_and_mean_A": [1.97, 2.17]}, {"pair": "Zr–Ru", "per_nm2": 30.6, "shortest_and_mean_A": [2.98, 3.42]}], "Bader_charge_of_the_electrode's_nearer_half_e_per_nm2": 1.53, "outermost_non-metals'_mean_Bader_charges_e": {"O": -1.24}, "search": "Of 192 structures relaxed on PET-MAD, no other was distinct and low enough to try in DFT."}, "top": {"outermost_cations_to_the_electrode's_first_plane_A": 3.05, "that_plane's_buckling_A": 0.23, "outermost_non-metals'_heights_beyond_those_cations_A": {"H": [1.86, 2.28], "O": [-0.32, 0.78, 0.87, 0.94, 1.12, 1.72]}, "contacts_from_the_film_to_the_electrode": [{"pair": "H–Ru", "per_nm2": 10.9, "shortest_and_mean_A": [1.66, 1.85]}, {"pair": "O–Ru", "per_nm2": 15.3, "shortest_and_mean_A": [1.99, 2.13]}, {"pair": "Zr–Ru", "per_nm2": 28.4, "shortest_and_mean_A": [3.09, 3.52]}], "the_film_is_reconstructed_here": "Its atoms under the outermost cations lie up to 0.5 Å from the bulk's sites.", "Bader_charge_of_the_electrode's_nearer_half_e_per_nm2": 3.84, "outermost_non-metals'_mean_Bader_charges_e": {"H": -0.23, "O": -1.22}, "search": "PET-MAD relaxed 192 structures, and DFT tried 4. In J/m² over the chosen one they had 0.14, 0.07, 0.14, 0.00 in r²SCAN+rVV10, roughly, and -0.08, -0.07, -0.04, 0.00 on PET-MAD."}}, "r²SCAN+rVV10_structure": {"formula": "O50Zr24H2Ru42", "cell_A": [[-3.504, 6.256, 0.0], [-7.305, 0.0, 0.0], [-1.364, -0.929, 31.161]], "only_these_atoms_are_printed": "those from 0.7 Å inside the outermost cations' planes to 3.7 Å outside", "atoms_x_y_z_A": "Ru -5.84 2.95 -2.96; Ru -7.88 4.71 -2.96; Ru -6.35 0.36 -2.93; Ru -3.83 1.14 -2.93; Ru -1.18 2.00 -2.90; Ru -3.28 3.85 -2.84; Ru -5.35 5.60 -2.80; O -7.85 4.50 -1.00; O -1.04 1.64 -0.87; O -5.61 1.07 -0.85; O -3.29 4.21 -0.75; O -5.48 5.37 -0.46; Zr -3.52 6.22 -0.10; Zr -5.19 3.20 -0.06; Zr -7.35 6.24 -0.01; Zr -8.97 3.24 0.17; O -3.52 2.01 0.49; O -4.95 5.60 14.18; O -8.56 3.63 14.48; Zr -6.70 4.45 14.64; Zr -3.21 4.27 14.77; Zr -1.03 1.36 14.83; Zr -4.79 1.33 14.99; O -9.95 6.11 15.59; O -2.92 2.17 15.67; O -5.11 3.61 15.74; O -7.29 5.91 15.93; O -7.29 2.10 16.53; H -5.04 6.06 16.67; H -9.25 3.87 17.09; Ru -9.78 5.43 17.73; Ru -3.10 2.52 17.78; Ru -5.10 4.35 17.80; Ru -1.03 0.83 17.88; Ru -7.15 6.16 17.89; Ru -5.71 1.75 17.95; Ru -7.68 3.48 17.96"}}, "polarised_downwards": {"outcome": "It stays polar, with 97% of the bulk's polarisation across its middle.", "between_the_outermost_cation_planes_A": 14.79, "barriers_at_the_bottom_and_top_eV": {"HSE06's edges on r²SCAN+rVV10's line-up": {"for_electrons": [2.32, 2.39], "for_holes": [3.21, 3.13]}, "r²SCAN+rVV10": {"for_electrons": [1.91, 1.98], "for_holes": [2.48, 2.4]}, "PBEsol": {"for_electrons": [1.63, 1.67], "for_holes": [2.19, 2.15]}, "LDA": {"for_electrons": [1.58, 1.63], "for_holes": [2.2, 2.15]}, "RPBE": {"for_electrons": [1.69, 1.74], "for_holes": [2.23, 2.18]}, "TASK": {"for_electrons": [2.26, 2.37], "for_holes": [2.84, 2.72]}, "PBEsol_on_a_finer_k-mesh": {"for_electrons": [1.62, 1.67], "for_holes": [2.2, 2.15]}}, "upward_field_in_the_film_MV_per_cm": {"r²SCAN+rVV10": 0.5, "PBEsol": 0.3, "LDA": 0.3, "RPBE": 0.3, "TASK": 0.8}, "r²SCAN+rVV10_in_the_middle": {"upward_polarisation_of_its_structure_at_no_field_uC_per_cm2": -30.6, "upward_displacement_field_uC_per_cm2": -30.3, "strain_across_the_film_percent": -0.1}, "r²SCAN+rVV10_cation_planes_from_the_bottom": {"height_A": [0.0, 2.94, 5.9, 8.87, 11.83, 14.79], "cations'_offset_above_their_layer's_anions_A": [-0.21, -0.17, -0.17, -0.17, -0.16, -0.17], "that_offset_in_the_bulk_A": [-0.17, -0.17, -0.17, -0.17, -0.17, -0.17], "states_at_the_Fermi_level_per_eV_and_cation": [0.099, 0.0048, 0.00026, 4.7e-05, 0.00062, 0.012], "nearest_phase_of_each_layer": ["polar downwards, but distorted", "polar downwards", "polar downwards", "polar downwards", "polar downwards", "polar downwards"], "cations'_mean_Bader_charge_e": [2.53, 2.68, 2.68, 2.68, 2.69, 2.66]}, "r²SCAN+rVV10_interfaces": {"bottom": {"outermost_cations_to_the_electrode's_first_plane_A": 2.81, "that_plane's_buckling_A": 0.14, "outermost_non-metals'_heights_beyond_those_cations_A": {"O": [-0.27, 0.68, 0.75, 0.8]}, "contacts_from_the_film_to_the_electrode": [{"pair": "O–Ru", "per_nm2": 6.6, "shortest_and_mean_A": [2.03, 2.08]}, {"pair": "Zr–Ru", "per_nm2": 30.6, "shortest_and_mean_A": [2.99, 3.37]}], "Bader_charge_of_the_electrode's_nearer_half_e_per_nm2": -0.64, "outermost_non-metals'_mean_Bader_charges_e": {"O": -1.27}, "search": "PET-MAD relaxed 192 structures, and DFT tried 4. In J/m² over the chosen one they had 0.01, 0.00, 0.11, 0.26 in r²SCAN+rVV10, roughly, and -0.00, 0.00, 0.07, 0.27 on PET-MAD."}, "top": {"outermost_cations_to_the_electrode's_first_plane_A": 3.41, "that_plane's_buckling_A": 0.25, "outermost_non-metals'_heights_beyond_those_cations_A": {"H": [1.39, 2.41], "O": [0.45, 0.6, 1.08, 1.48, 1.86, 2.18]}, "contacts_from_the_film_to_the_electrode": [{"pair": "H–Ru", "per_nm2": 6.6, "shortest_and_mean_A": [1.81, 1.86]}, {"pair": "O–Ru", "per_nm2": 17.5, "shortest_and_mean_A": [2.01, 2.17]}, {"pair": "Zr–Ru", "per_nm2": 17.5, "shortest_and_mean_A": [3.46, 3.71]}], "bonds_between_non-metals": [{"pair": "O–H", "per_nm2": 2.2, "shortest_and_mean_A": [1.0, 1.0]}], "Bader_charge_of_the_electrode's_nearer_half_e_per_nm2": 4.77, "outermost_non-metals'_mean_Bader_charges_e": {"H": 0.16, "O": -1.21}, "search": "PET-MAD relaxed 192 structures, and DFT tried 4. In J/m² over the chosen one they had 0.04, 0.00, 0.09, 0.10 in r²SCAN+rVV10, roughly, and -0.02, 0.00, 0.03, 0.04 on PET-MAD."}}, "r²SCAN+rVV10_structure": {"formula": "O50Zr24H2Ru42", "cell_A": [[-3.504, 6.256, 0.0], [-7.305, 0.0, 0.0], [-2.447, -1.103, 31.421]], "only_these_atoms_are_printed": "those from 0.7 Å inside the outermost cations' planes to 3.7 Å outside", "atoms_x_y_z_A": "Ru -8.27 2.15 -2.87; Ru -6.17 0.38 -2.84; Ru -5.57 2.99 -2.82; Ru -2.94 3.89 -2.82; Ru -3.50 1.29 -2.81; Ru -7.70 4.84 -2.78; Ru -4.88 5.82 -2.73; O -5.77 2.82 -0.80; O -7.85 4.55 -0.75; O -4.23 6.11 -0.68; Zr -5.90 4.87 -0.09; Zr -9.74 4.92 -0.05; Zr -7.56 1.93 0.02; Zr -4.05 1.95 0.11; O -2.14 2.69 0.27; O -5.77 0.70 0.55; O -7.42 4.25 14.21; Zr -1.81 2.93 14.64; Zr -5.64 3.05 14.77; Zr -6.94 6.23 14.86; Zr -7.30 0.05 14.90; O -5.23 0.89 14.96; O -5.11 5.04 15.24; O -7.43 2.03 15.40; O -9.75 4.65 15.87; H -8.84 4.95 16.18; O -2.74 1.67 16.27; O -7.36 5.14 16.65; O -5.38 2.87 16.97; H -0.26 0.43 17.20; Ru -3.72 2.51 18.08; Ru -1.80 0.86 18.16; Ru -5.94 4.43 18.16; Ru -3.18 5.28 18.18; Ru -6.49 1.64 18.21; Ru -8.52 3.50 18.30; Ru -7.88 6.10 18.34"}}, "run_times": ["r²SCAN+rVV10 relaxation of the film's bulk crystal in VASP (12 atoms): 715 s on 32 vCPUs (AMD EPYC).", "r²SCAN+rVV10, PBEsol, LDA, RPBE, TASK band edges of the film's bulk crystal in VASP (12 atoms): 106 s on 32 vCPUs (AMD EPYC).", "HSE06 band edges of the film's bulk crystal in VASP (12 atoms): 2,530 s on 32 vCPUs (AMD EPYC).", "r²SCAN+rVV10 Berry phases and PBEsol optical permittivity of the film's bulk crystal in VASP (12 atoms): 964 s on 32 vCPUs (AMD EPYC).", "r²SCAN+rVV10 relaxation of an electrode's bulk crystal in VASP (2 atoms): 217 s on 16 vCPUs (AMD EPYC).", "r²SCAN+rVV10 relaxation and single points of a molecule in VASP, 2 runs (2 atoms): 117 to 313 s each on 16 vCPUs (AMD EPYC).", "search for an interface's structure with the learned potential PET-MAD, 4 runs (78 to 82 atoms): 400 to 463 s each on 32 vCPUs (AMD EPYC).", "first relaxation of a capacitor with the learned potential PET-MAD, 15 runs (90 to 118 atoms): 11 to 21 s each on 8 vCPUs (AMD EPYC, Intel Xeon).", "r²SCAN+rVV10 relaxation of a capacitor in VASP, with steps from PET-MAD, 15 runs (90 to 118 atoms): 1,168 to 3,109 s each on 32 vCPUs (AMD EPYC, Intel Xeon).", "r²SCAN+rVV10 single point of a capacitor in VASP, with Bader charges by critic2, 3 runs (114 to 118 atoms): 679 to 1,150 s each on 32 vCPUs (AMD EPYC, Intel Xeon).", "PBEsol, LDA, RPBE single points of a capacitor in VASP, 3 runs (114 to 118 atoms): 974 to 1,164 s each on 32 vCPUs (AMD EPYC, Intel Xeon).", "PBEsol single point of a capacitor in VASP, 3 runs (114 to 118 atoms): 878 to 972 s each on 32 vCPUs (AMD EPYC, Intel Xeon).", "r²SCAN+rVV10 single point of a capacitor with spin in VASP, 3 runs (114 to 118 atoms): 1,905 to 2,589 s each on 32 vCPUs (AMD EPYC, Intel Xeon).", "TASK single point of a capacitor in VASP, 3 runs (114 to 118 atoms): 773 to 1,017 s each on 32 vCPUs (AMD EPYC).", "r²SCAN+rVV10 band edges and Berry phase of a crystal that repeats the film's middle in VASP, 3 runs (12 atoms): 96 to 164 s each on 32 vCPUs (AMD EPYC, Intel Xeon)."]}